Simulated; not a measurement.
{"material": "amorphous SiO₂/largely crystalline HfO₂ with an oxide layer of 75% V and 25% Mg", "family": "dipole layers between amorphous silica and largely crystalline hafnia", "design": {"dopant": "Mg", "codopant": "V", "share": 75}, "added_cations_1e14_per_cm2": {"Mg": 1.81, "V": 5.44}, "method": "Learned potentials made this structure. NEP89 quenched the two films, and PET-MAD relaxed them, and then, with every mass set to 25 u, melted the middle of the stack at 5000 K, held it at 3200 K for 4.5 ps, cooled it to 1400 K in 9 ps and then to 100 K, and relaxed it. r²SCAN at 500 eV (PAW, Γ point, dipole correction) then relaxed it for up to 12 steps, towards 0.12 eV/Å. Atoms tagged 0 stayed where the potentials put them, and those tagged 2 moved as one body. The undoped stacks' and crystalline oxides' values were calculated beforehand in the DFT code, with the same PAW files. A threshold shift is the vacuum step of a blank, which is the same stack with a layer of HfO₂, less this stack's.", "check_against_measurements": "This method missed its check: for six elements, differences between mean shifts were 0.32 V off, where 0.25 was allowed and predicting no change gives 0.44. That supports a large change's direction, and not its size. The other quantities are unchecked. No measured shift was compared for V.", "limits": "There is no silicon channel, gate metal or fixed charge, and the layer was put at the interface by hand. The potentials have no explicit long-range electrostatics. PET-MAD's energies favour large dipoles more than r²SCAN's do, so it probably exaggerates differences between layers. The slab's free faces can set its gap. The melt's height is fixed by an assumed volume for each oxide, which the added thickness mostly repeats.", "note": "This is one small glass. Its step scatters from glass to glass by 0.6 to 1.2 V, depending on the layer, so only the mean of many is a prediction. A state's shares are as the DFT code divides it among the atoms, and another division would give other shares.", "zero_of_the_shifts": "The blank only adds HfO₂ to HfO₂, which should shift nothing, yet its vacuum step lies 0.26 ± 0.05 V from that of the stack with no layer, for an unknown cause. So the zero of these shifts is unsure by about that much, and those from the blank were mostly more negative than the measured ones. This layer's mean shift is negative from the blank and positive from the stack with no layer, so the calculation doesn't show which way it moves a threshold.", "threshold_shift_of_all_cells_V": {"mean": -0.154, "standard_error": 0.07, "cells": 122, "mean_from_the_stack_with_no_layer": 0.121}, "r2SCAN": {"vacuum_step_hafnia_less_silica_eV": -2.065, "slab_gap_eV": 1.272, "highest_filled_state_shares": {"O": 0.95, "Si": 0.05, "Hf": 0.0, "Mg": 0.0, "V": 0.0}, "lowest_empty_state_shares": {"O": 0.25, "Si": 0.0, "Hf": 0.03, "Mg": 0.0, "V": 0.71}, "threshold_shift_V": 0.515, "largest_force_left_eV_per_angstrom": 0.451, "dopants": {"Mg": {"effective_coordination_number": 4.5, "oxygen_bond_angstrom": 2.092, "share_of_its_oxygens_on_Si": 0.44, "share_of_its_oxygens_on_Hf": 0.11}, "V": {"effective_coordination_number": 3.59, "oxygen_bond_angstrom": 1.706, "share_of_its_oxygens_on_Si": 0.19, "share_of_its_oxygens_on_Hf": 0.48}}, "Si_O_Si_bridges": 45, "oxygens_on_one_Si": 7, "O_O_bonds": 0}, "structure_from_the_learned_potentials": {"cell_angstrom": [10.5, 10.5, 30.0], "elements": "O O Si O O O O O O O Si O O O Si Si O O Si Si O O Si Si O O Si O Si Si O Si Si Si Si Si O Si Si O Si O Si O O O O O Si O O O O O O Si O O O O O O O Si O O Si O O O O O Hf O O Hf O O O O O Hf Hf Hf O Hf O O O O Hf O O O Hf O O Hf Hf O O O O O O O Hf O O O Hf Hf Hf O O O O O O O O Hf O O O Hf Hf Hf O Hf O Hf O O Hf O O O O Hf Hf Hf O O Mg O O O O V O V V O O O O O O O O O O Mg V O O V V", "tags": "0101110100101101000010010111110001110000000001010000111101111101111110002112122122111122222122111122112112122111211221212211211212222112112212211111111111111111111111111", "positions_angstrom": [[8.918, 8.432, 8.674], [3.318, 10.168, 12.644], [9.775, 1.052, 7.44], [7.917, 10.228, 10.461], [9.907, 8.554, 11.103], [5.602, 0.632, 11.366], [4.837, 8.443, 8.272], [9.388, 6.665, 12.783], [6.283, 1.078, 8.888], [0.777, 1.049, 6.853], [6.065, 7.394, 11.35], [5.702, 6.305, 5.843], [2.701, 2.209, 12.297], [5.05, 6.679, 10.308], [7.134, 6.383, 6.716], [2.041, 0.746, 12.529], [3.78, 4.45, 5.588], [2.109, 9.531, 5.728], [1.842, 8.138, 6.569], [5.511, 2.351, 8.242], [10.203, 4.724, 10.86], [2.535, 3.349, 7.542], [4.111, 5.93, 6.239], [8.912, 3.576, 10.797], [6.579, 3.515, 8.019], [1.038, 0.336, 11.347], [0.419, 1.42, 10.273], [0.983, 8.293, 13.301], [0.176, 7.558, 12.144], [8.595, 8.787, 10.205], [4.159, 5.885, 7.863], [8.142, 3.76, 7.741], [2.794, 3.078, 9.111], [0.883, 4.679, 14.392], [1.207, 5.005, 11.201], [8.074, 5.742, 12.852], [8.94, 2.442, 7.141], [2.239, 0.499, 6.426], [9.228, 8.556, 7.083], [8.087, 7.658, 6.314], [5.133, 6.892, 8.706], [8.111, 5.044, 6.716], [3.501, 2.99, 6.278], [4.367, 2.756, 9.311], [4.866, 2.257, 6.768], [10.043, 2.386, 11.182], [2.849, 6.98, 5.92], [7.342, 10.017, 18.771], [3.508, 9.333, 8.601], [3.264, 0.193, 7.707], [6.653, 6.576, 8.258], [2.259, 8.384, 8.138], [7.45, 7.731, 10.656], [1.269, 6.64, 11.309], [9.883, 4.152, 14.759], [4.504, 9.97, 11.496], [0.204, 7.961, 6.626], [2.316, 4.328, 10.169], [7.605, 2.376, 10.789], [0.165, 7.07, 17.64], [5.247, 8.622, 12.004], [1.364, 0.664, 14.009], [8.663, 4.085, 9.252], [6.919, 1.009, 10.408], [3.636, 9.742, 10.148], [8.084, 4.405, 12.011], [8.488, 4.538, 15.544], [1.776, 1.911, 9.534], [7.617, 5.421, 14.43], [9.102, 10.183, 6.831], [2.8, 1.732, 5.495], [9.939, 0.973, 9.06], [10.476, 7.893, 24.078], [3.529, 5.276, 19.085], [8.673, 2.3, 20.77], [6.976, 2.645, 24.081], [1.685, 5.093, 20.836], [1.729, 3.938, 24.452], [3.476, 1.17, 22.691], [5.258, 10.207, 20.858], [10.474, 9.144, 22.495], [3.476, 2.643, 24.078], [6.199, 2.949, 17.217], [0.132, 8.955, 20.404], [4.893, 7.866, 19.968], [8.826, 6.027, 18.801], [8.726, 1.499, 24.505], [3.476, 6.42, 22.693], [6.977, 6.42, 22.692], [8.724, 9.188, 24.453], [8.726, 5.307, 22.98], [10.359, 2.218, 18.853], [10.477, 6.422, 22.689], [1.725, 1.497, 24.503], [1.577, 1.177, 19.054], [5.37, 5.101, 20.876], [1.741, 1.481, 16.82], [10.393, 3.573, 20.426], [3.476, 7.894, 24.08], [5.225, 1.497, 24.504], [1.786, 10.385, 20.81], [4.159, 2.101, 14.511], [10.475, 1.171, 22.692], [9.244, 7.749, 15.516], [7.157, 7.155, 19.241], [5.226, 6.747, 24.505], [5.39, 6.094, 19.125], [6.975, 9.143, 22.496], [10.475, 3.894, 22.498], [8.748, 10.052, 20.867], [6.836, 8.963, 20.263], [8.756, 0.88, 19.252], [6.977, 7.892, 24.08], [1.915, 7.889, 20.004], [0.036, 4.916, 18.963], [5.222, 3.938, 24.453], [8.722, 3.94, 24.455], [7.297, 2.163, 18.654], [6.976, 1.17, 22.693], [2.916, 7.26, 17.374], [8.728, 6.747, 24.505], [5.226, 0.057, 22.98], [9.624, 7.403, 20.004], [1.712, 2.506, 20.618], [3.476, 3.894, 22.495], [3.446, 3.674, 20.404], [6.916, 3.408, 20.406], [1.724, 0.058, 22.977], [5.099, 2.591, 20.409], [5.226, 5.308, 22.98], [5.225, 9.188, 24.453], [8.724, 0.059, 22.98], [6.975, 3.892, 22.497], [1.032, 6.137, 15.088], [3.525, 9.239, 20.378], [1.724, 9.188, 24.451], [3.242, 10.283, 18.562], [8.574, 4.888, 20.602], [3.476, 9.142, 22.495], [10.476, 2.644, 24.081], [1.673, 6.136, 18.945], [1.725, 5.308, 22.98], [1.724, 6.747, 24.505], [4.336, 3.753, 16.63], [5.495, 5.859, 14.233], [1.42, 4.579, 12.85], [8.646, 5.357, 16.897], [4.348, 4.5, 13.468], [1.061, 9.158, 15.925], [3.342, 3.179, 13.684], [5.351, 6.222, 16.867], [2.716, 3.293, 16.884], [0.234, 7.525, 15.957], [1.882, 4.628, 17.273], [4.108, 7.374, 14.75], [9.81, 0.757, 15.873], [5.224, 8.844, 17.182], [7.504, 3.271, 15.825], [3.018, 2.638, 18.532], [6.583, 4.502, 18.609], [5.262, 1.145, 16.961], [6.545, 6.467, 12.608], [2.011, 3.579, 14.991], [2.634, 8.799, 14.131], [0.837, 0.413, 15.683], [3.477, 9.98, 15.668], [0.017, 10.219, 18.849], [4.298, 7.454, 16.468], [4.276, 10.291, 17.073]]}, "structure_after_r2SCAN": {"cell_angstrom": [10.5, 10.5, 30.0], "elements": "O O Si O O O O O O O Si O O O Si Si O O Si Si O O Si Si O O Si O Si Si O Si Si Si Si Si O Si Si O Si O Si O O O O O Si O O O O O O Si O O O O O O O Si O O Si O O O O O Hf O O Hf O O O O O Hf Hf Hf O Hf O O O O Hf O O O Hf O O Hf Hf O O O O O O O Hf O O O Hf Hf Hf O O O O O O O O Hf O O O Hf Hf Hf O Hf O Hf O O Hf O O O O Hf Hf Hf O O Mg O O O O V O V V O O O O O O O O O O Mg V O O V V", "tags": "0101110100101101000010010111110001110000000001010000111101111101111110002112122122111122222122111122112112122111211221212211211212222112112212211111111111111111111111111", "positions_angstrom": [[8.918, 8.432, 8.674], [3.314, 10.059, 12.642], [9.775, 1.052, 7.44], [7.907, 10.218, 10.451], [9.92, 8.603, 11.096], [5.606, 0.6, 11.38], [4.837, 8.443, 8.272], [9.49, 6.662, 12.694], [6.283, 1.078, 8.888], [0.777, 1.049, 6.853], [6.095, 7.335, 11.382], [5.702, 6.305, 5.843], [2.802, 2.022, 12.164], [5.077, 6.657, 10.315], [7.134, 6.383, 6.716], [2.031, 0.624, 12.495], [3.78, 4.45, 5.588], [2.109, 9.531, 5.728], [1.842, 8.138, 6.569], [5.511, 2.351, 8.242], [10.317, 4.618, 10.829], [2.535, 3.349, 7.542], [4.111, 5.93, 6.239], [8.955, 3.529, 10.773], [6.579, 3.515, 8.019], [1.044, 0.255, 11.293], [0.42, 1.388, 10.276], [1.13, 8.199, 13.224], [0.242, 7.569, 12.047], [8.594, 8.787, 10.202], [4.159, 5.885, 7.863], [8.142, 3.76, 7.741], [2.794, 3.078, 9.111], [1.272, 4.657, 14.14], [1.306, 5.037, 11.053], [8.187, 5.739, 12.772], [8.94, 2.442, 7.141], [2.239, 0.499, 6.426], [9.228, 8.556, 7.083], [8.087, 7.658, 6.314], [5.133, 6.892, 8.706], [8.111, 5.044, 6.716], [3.501, 2.99, 6.278], [4.367, 2.756, 9.311], [4.866, 2.257, 6.768], [10.032, 2.309, 11.22], [2.849, 6.98, 5.92], [8.204, 9.746, 18.352], [3.508, 9.333, 8.601], [3.264, 0.193, 7.707], [6.653, 6.576, 8.258], [2.259, 8.384, 8.138], [7.468, 7.723, 10.685], [1.269, 6.672, 11.128], [10.266, 4.128, 14.373], [4.525, 9.922, 11.493], [0.204, 7.961, 6.626], [2.402, 4.405, 10.025], [7.616, 2.355, 10.783], [0.811, 6.928, 17.336], [5.255, 8.569, 12.026], [1.262, 0.718, 13.933], [8.663, 4.085, 9.252], [6.915, 0.998, 10.403], [3.642, 9.72, 10.155], [8.16, 4.399, 11.949], [8.952, 4.441, 15.281], [1.763, 1.944, 9.572], [7.893, 5.333, 14.362], [9.102, 10.183, 6.831], [2.8, 1.732, 5.495], [9.939, 0.973, 9.06], [11.327, 7.654, 23.718], [4.327, 5.161, 18.781], [9.509, 2.06, 20.327], [7.826, 2.406, 23.72], [2.492, 4.889, 20.492], [2.579, 3.699, 24.092], [4.326, 0.931, 22.331], [6.114, 10.024, 20.511], [11.325, 8.905, 22.134], [4.326, 2.405, 23.718], [6.864, 2.708, 16.929], [0.989, 8.772, 20.066], [5.741, 7.707, 19.579], [9.695, 5.849, 18.492], [9.577, 1.26, 24.145], [4.326, 6.182, 22.333], [7.828, 6.181, 22.332], [9.575, 8.949, 24.092], [9.577, 5.068, 22.62], [11.237, 2.018, 18.506], [11.327, 6.183, 22.329], [2.575, 1.258, 24.143], [2.438, 0.992, 18.697], [6.182, 4.887, 20.517], [2.376, 1.221, 16.495], [11.219, 3.347, 20.051], [4.327, 7.655, 23.72], [6.076, 1.259, 24.144], [2.63, 10.194, 20.476], [4.154, 1.89, 14.519], [11.326, 0.932, 22.332], [9.633, 7.702, 15.421], [8.035, 6.923, 19.017], [6.077, 6.509, 24.144], [6.214, 5.928, 18.756], [7.826, 8.904, 22.136], [11.326, 3.656, 22.138], [9.6, 9.826, 20.452], [7.674, 8.788, 19.896], [9.611, 0.654, 18.72], [7.828, 7.654, 23.719], [2.79, 7.714, 19.722], [0.874, 4.665, 18.557], [6.072, 3.699, 24.093], [9.573, 3.701, 24.094], [8.067, 1.911, 18.279], [7.827, 0.932, 22.332], [3.56, 7.224, 17.174], [9.579, 6.508, 24.145], [6.076, -0.182, 22.619], [10.688, 7.077, 19.717], [2.607, 2.329, 20.225], [4.326, 3.655, 22.134], [4.3, 3.521, 20.032], [7.751, 3.168, 20.026], [2.575, -0.181, 22.617], [5.909, 2.383, 19.979], [6.076, 5.069, 22.62], [6.076, 8.949, 24.093], [9.575, -0.18, 22.619], [7.826, 3.654, 22.136], [1.47, 6.091, 14.843], [4.373, 9.055, 20.033], [2.574, 8.949, 24.09], [4.105, 10.147, 18.247], [9.416, 4.652, 20.24], [4.327, 8.903, 22.135], [11.327, 2.405, 23.72], [2.442, 5.993, 18.664], [2.576, 5.069, 22.62], [2.575, 6.508, 24.144], [5.151, 3.729, 16.111], [5.751, 5.42, 14.266], [1.79, 4.601, 12.612], [9.297, 5.193, 16.63], [4.72, 4.146, 13.196], [1.558, 9.084, 15.664], [3.571, 2.974, 13.464], [5.935, 6.183, 16.591], [3.537, 3.209, 16.432], [0.664, 7.473, 15.692], [2.827, 4.578, 16.912], [4.446, 7.016, 14.527], [10.22, 0.6, 16.354], [6.013, 8.712, 16.901], [8.118, 3.081, 15.543], [3.866, 2.499, 18.031], [7.293, 4.265, 18.25], [5.944, 0.965, 16.422], [6.632, 6.402, 12.623], [2.345, 3.54, 14.758], [2.957, 8.466, 13.931], [1.154, 0.311, 15.65], [4.117, 9.446, 15.44], [0.94, 10.001, 18.499], [4.853, 7.413, 16.163], [5.028, 10.078, 16.702]]}, "run_times": ["melt and quench of 2 cells with the learned potential PET-MAD, 64 runs (169 atoms): 4,422 to 5,879 s each on 4 vCPUs (AMD EPYC).", "r²SCAN relaxation, 128 runs (169 atoms): 109 to 1,428 s each on 16 vCPUs (AMD EPYC, Intel Xeon).", "HSE06 single point, 4 runs (169 atoms): 686 to 1,022 s each on 16 vCPUs (AMD EPYC)."]}